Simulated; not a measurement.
{"formula": "CaMg2F6", "space_group": "C2/m", "property": "band gap", "method": {"name": "HSE06, without phonons or spin–orbit coupling, but for the values that name the coupling", "program": "dft"}, "notes": ["HSE06's band edges were sought on its k-mesh, at points where the ground state's bands lie at or near their edges, and where its own levels pointed to a narrower gap. So a place that symmetry doesn't fix is usually taken from those bands, and is only rough.", "Coordinates of k are in the reciprocal axes of the conventional cell."], "structure": {"cell": {"a": 9.929, "b": 3.816, "c": 7.023, "beta": 118.04}, "sites": [["Ca", "2a", 0, 0, 0], ["Mg", "4i", 0.1732, 0, 0.5976], ["F", "4i", 0.0158, 0, 0.69], ["F", "4i", 0.2926, 0, 0.4208], ["F", "4i", 0.3482, 0, 0.8833]], "relaxed_in": "r²SCAN", "starting_structure": "a calculated one from the Alexandria database"}, "values": {"band_gap_eV": 9.35, "gap_type": "indirect, but nearly direct", "valence_top_at": "near k = (0.31, 0, −0.56)", "conduction_bottom_at": "Γ", "least_direct_gap_eV": 9.36, "least_direct_gap_at": "Γ", "band_gap_with_spin_orbit_eV": 9.35}, "ground_state": {"method": "r²SCAN", "program": "dft", "energy_above_hull_meV_per_atom": 41, "band_gap_eV": 7.96, "magnetic_order": "none"}, "notes_on_the_results": {"notes": ["Spin–orbit coupling doesn't change the gap in r²SCAN on this structure, and so is taken not to change HSE06's."], "on_the_method": {"known_error": "In our tests on 19 halides to which it gave over 6 eV, HSE06 was 2 eV narrower than the measured gap on average."}}, "run_times": {"this_property": ["HSE06 single point with band energies (9 atoms, 50 k-points, bands at 6 k-points): 6 s on 16 vCPUs (AMD EPYC).", "r²SCAN+SOC single point with band energies (9 atoms, 100 k-points, with a search for the band edges over many further k-points): 7 s on 16 vCPUs (AMD EPYC).", "Together these used 3.5 vCPU-minutes.", "Of these, the runs added for a study of the band edges with spin–orbit coupling (methods run: r²SCAN+SOC) used 1.9 vCPU-minutes.", "A calculation may also rest on runs that weren't added for it."]}}